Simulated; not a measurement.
{"formula": "Ag6TcBr12", "space_group": "R-3", "property": "relaxed structure and formation energy", "method": {"name": "r²SCAN+rVV10", "program": "dft"}, "notes": ["The hull is built from a list of measured and predicted phases of these elements, in the same method. Most of those were relaxed by a learned potential and then loosely by DFT, which in a few left the potential's cell as it was.", "In our tests the cohesive energies of 22 transition metals missed by 0.4 eV per atom on average, and a compound carries its elements' errors in proportion.", "The density takes Tc's mass number as 98.", "The states at the Fermi level are averaged over about 0.1 eV.", "A label such as Br1 counts that element's sites, in the structure's order.", "The formation energy is relative to fcc Ag, hcp Tc and solid Br₂.", "Our list of phases has no other structure of this formula, so none was compared.", "Technetium has no stable isotope, so this crystal is radioactive.", "Without a U, r²SCAN+rVV10 can turn an insulating oxide or halide with moments into a metal.", "r²SCAN+rVV10 can give a metal moments that are too large, or that the real one lacks, and can choose the wrong order."], "caution": "Some of these results are doubtful; see the notes after them.", "values": {"formation_energy_eV_per_atom": -0.416, "energy_above_hull_meV_per_atom": 26, "cohesive_energy_eV_per_atom": 2.7, "band_gap_eV": 0.0, "states_at_fermi_level_per_eV_per_atom": 0.4, "unenhanced_sommerfeld_coefficient_mJ_per_K2_per_mol_of_atoms": 0.94, "density_g_per_cm3": 5.6, "volume_Å3_per_atom": 26.62, "magnetic_order": "antiferromagnetic", "kind_of_order_is_decided_in_this_method": true, "net_moment_μB_per_formula_unit": 0.0, "dimensions_of_bonding": 3, "is_polar": false, "nearest_neighbours_Å": {"Tc–Br": 2.51, "Ag–Br": 2.64}, "neighbours": {"Ag": "6 Br (4 at 2.64 to 2.76 and 2 at 3.17 to 3.28 Å) [1 more Br at 3.70 Å]", "Tc": "6 Br at 2.51 Å [TcBr₆ octahedron]", "Br1": "4 Ag (3 at 2.64 to 2.76 and 1 at 3.17 Å)", "Br2": "1 Tc at 2.51 Å and 2 Ag at 2.71 and 3.28 Å"}, "shortest_distances_of_other_pairs_Å": {"Ag–Ag": 3.99}, "lowest_mixture_of_other_formulas": [{"formula": "Ag3Br4", "space_group": "C2/m", "share_of_atoms": 0.491, "formation_energy_eV_per_atom": -0.397, "structure_is_by_analogy": true}, {"formula": "Ag2TcBr6", "space_group": "R-3", "share_of_atoms": 0.474, "formation_energy_eV_per_atom": -0.522, "structure_is_from": "our own calculations"}, {"formula": "Br2", "share_of_atoms": 0.035}], "energy_above_that_mixture_meV_per_atom": 26}, "structure": {"cell": {"a": 11.862, "c": 12.451}, "sites": [["Ag", "18f", 0.0222, 0.2607, 0.6293], ["Tc", "3a", 0, 0, 0], ["Br", "18f", 0.0113, 0.1994, 0.3808], ["Br", "18f", 0.0184, 0.1793, 0.8816]], "relaxed_in": "r²SCAN+rVV10", "before_relaxation": {"source": "a calculated one from the Alexandria database", "space_group": "R-3", "cell": {"a": 11.423, "c": 16.478}, "sites": [["Ag", "18f", 0.0371, 0.2638, 0.6603], ["Tc", "3a", 0, 0, 0], ["Br", "18f", 0.0199, 0.2064, 0.3903], ["Br", "18f", 0.0668, 0.2035, 0.9108]]}}, "notes_on_the_results": {"notes": ["DFT reaches this structure both by itself and after a learned potential has taken the relaxation's first steps. No distortion of lower symmetry was looked for, except any that an order of spins or orbitals brings, so the crystal may be unstable against one.", "The crystal's relaxation moved far from the starting structure.", "Through its 6 Br, Ag shares edges with 5 Ag, and corners with 4 Ag (Ag–Br–Ag 115 to 144°) and 2 Tc. Through its 6 Br, Tc shares corners with 12 Ag.", "The crystal's strongest bonds, judged by their lengths, formed layers before its relaxation, and now form a three-dimensional network. A bond that joins them, Ag–Br, has shortened from 4.49 to 3.17 Å.", "Any gap is under 0.05 eV. Its Fermi level lies about 0.2 eV below a gap of about 0.8 eV, with 4 holes between them for every 38 atoms."], "on_the_method": {"known_error": "On compounds with a large volume per atom in our tests, it missed measured formation enthalpies by 0.06 eV per atom and volumes by 1.7% on average. Its competing phases and elements may have used any of our builds. Put on one zero, their energies agreed within 0.13 meV per atom in nine of ten, but about one magnetic run in fifty ended in another state."}}, "run_times": {"relaxation_and_ground_state": ["The learned potential PET-MAD, first guess at the structure, which DFT may not use (19 atoms): 18 s on 4 vCPUs (Intel Xeon).", "r²SCAN+rVV10 single point, 25 runs: from 10 s (19 atoms, 3×3×3 k-mesh, spin-polarised) to 49 s (19 atoms, 54 k-points, spin-polarised, light settings) on 16 vCPUs, summing to 9.6 min.", "r²SCAN+rVV10 relaxation, 6 runs (spin-polarised): from 19 s (19 atoms, 54 k-points, 2 steps) to 55 s (38 atoms, 98 k-points, 3 steps) on 16 vCPUs, summing to 3.7 min.", "r²SCAN+rVV10 single point with band energies (38 atoms, 98 k-points, bands at 40 k-points, spin-polarised): 98 s on 16 vCPUs (Intel Xeon).", "Together these used 4.0 vCPU-hours."]}}